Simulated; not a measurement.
{"material": "amorphous Bi₅₉Hf₂₂Nb₁₉ oxide", "family": "optical oxide films and glasses", "design": {"base": "Bi", "second": "Hf", "second_percent": 22, "third": "Nb", "third_percent": 19, "fourth": null, "fourth_percent": 0}, "nominal_atomic_percent": {"Bi": 21.07, "Hf": 7.86, "Nb": 6.79, "O": 64.29}, "method": "One cell of this glass, which learned potentials quenched from the melt and DFT then relaxed. One cell's values scatter about the glass's. Springs kept the hot anions from pairing. So fast a quench leaves more disorder than a real glass has, and the composition may really crystallise or unmix. VASP then calculated the cells in r²SCAN+rVV10 at one k-point, without spin. A cell counts as relaxed if no force is over 0.15 eV/Å. A learned potential proposes how the ions follow a strain or a field, and directions in which it slides are pinned. That can leave one cell's modulus a fifth too high. The moduli are Voigt's averages, an upper bound. Neighbours are counted within 1.32 times the cation's usual distance to its three nearest anions, and their means are over the cations. The mean bond length averages each kind of bond's median. The formation energy is from the elements' crystals and molecules, whose runs had their own cutoff and k-meshes, with no correction. The electrons' responses are plain r²SCAN's. ε∞ and the Born charges are from our DFT code, by perturbation theory on a 3×3×3 mesh, and the ions' part of κ from its r²SCAN+rVV10 forces at one k-point. For the charges and the ions' part, our DFT code first relaxed each cell's atoms and volume again, in r²SCAN+rVV10. ε∞, the other values and any relaxed structure shown are of the cells as VASP had relaxed them. The spectrum is VASP's, of independent electrons on a 2×2×2 mesh, with the empty bands raised by HSE06's shift. Tauc's line is fitted where α is 30,000 to 200,000 per cm, and no gap is given where it ends well below the cells' lowest transitions. The index is at 633 nm, from our DFT code's ε∞, with that spectrum's dispersion.", "check_against_measurements": {"summary": "Against measurements on dense films and bulk glasses of oxides and oxynitrides, this method's mean error, and its root-mean-square error in a change, were: density 1% low and 5% (45 cases); Young's modulus 18% low and 21% (29 cases); index 1% high and 3% (34 cases); dielectric constant κ 3% low and 37% (76 cases); Tauc gap 13% low and 23% (31 cases, and 1 with no value). Over amorphous materials of all sorts, they were 1% high and 2% for 50 bond lengths, and 1% high and 13% for 53 coordination numbers. No formation energy or thermal conductivity was compared. Those cases had ε∞, the Born charges and the forces from VASP, so the index and κ with our DFT code's haven't been compared with measurements.", "properties": {"density": {"bar": "met", "least_change_taken_as_resolved": "12%"}, "Young's modulus": {"bar": "missed, with an error in a change of 21% (23% among films), against a bar of 11% and 64% for predicting no change", "least_change_taken_as_resolved": "26%"}, "refractive index": {"bar": "missed, with an error in a change of 4.1% among films, against a bar of 3.5% and 19% for predicting no change", "least_change_taken_as_resolved": "7%"}, "dielectric constant κ": {"bar": "missed, with an error in a change of 37% (45% among films), against a bar of 15% and 90% for predicting no change", "least_change_taken_as_resolved": "57%"}, "Tauc gap": {"bar": "missed, with an error in a change of 23%, against a bar of 9% and 39% for predicting no change", "least_change_taken_as_resolved": "26%"}, "mean bond length": {"bar": "missed, with an error in a change of 2.7% among films, against a bar of 2% and 22% for predicting no change", "least_change_taken_as_resolved": "4%"}, "mean coordination number": {"bar": "missed, with an error in a change of 13% (15% among films), against a bar of 10% and 69% for predicting no change", "least_change_taken_as_resolved": "17%"}}}, "atoms_in_the_cell": {"Bi": 21, "Hf": 8, "Nb": 7, "O": 65}, "density_g_per_cm3": 8.157, "youngs_modulus_gpa": 77.685, "mean_coordination": 5.639, "mean_bond_length_angstrom": 2.198, "formation_energy_ev_per_atom": -2.283, "static_dielectric_constant": 42.405, "refractive_index": 2.361, "tauc_gap_ev": 3.495, "bulk_modulus_gpa": 66.45, "shear_modulus_gpa": 29.761, "electronic_dielectric_constant": 5.234, "hse06_gap_between_levels_at_gamma_ev": 3.613, "failures": [], "structure_from_the_learned_potential": {"cubic_cell_side_angstrom": 11.676, "positions_angstrom": {"Bi": [[5.781, 3.864, 7.934], [9.012, 1.938, 4.803], [10.838, 10.855, 3.012], [2.732, 2.081, 6.628], [3.059, 6.917, 5.983], [8.528, 11.027, 0.653], [0.23, 3.76, 4.913], [4.676, 6.3, 2.025], [2.668, 0.863, 3.438], [9.478, 2.553, 9.793], [2.222, 7.995, 9.765], [9.946, 2.977, 1.645], [1.979, 8.698, 3.085], [5.89, 0.193, 6.558], [10.757, 7.192, 4.67], [5.281, 2.26, 0.92], [0.315, 0.104, 9.777], [7.237, 5.234, 11.326], [7.161, 7.866, 7.192], [0.775, 5.853, 1.278], [4.007, 11.533, 9.43]], "Hf": [[5.508, 8.688, 4.451], [7.533, 5.158, 3.911], [2.122, 10.204, 6.765], [10.565, 6.599, 9.206], [5.422, 8.4, 10.721], [1.072, 4.102, 8.889], [3.689, 4.686, 10.772], [7.81, 7.616, 2.119]], "Nb": [[1.495, 2.229, 0.047], [4.954, 3.266, 4.531], [10.572, 8.595, 11.543], [8.162, 10.69, 9.171], [9.99, 10.19, 6.587], [5.067, 10.166, 1.635], [9.164, 4.861, 7.253]], "O": [[9.05, 1.168, 1.973], [1.829, 0.402, 11.224], [1.964, 11.044, 8.674], [9.907, 6.775, 11.127], [8.445, 0.478, 10.48], [5.22, 1.874, 7.922], [7.599, 5.554, 1.836], [6.545, 9.701, 5.835], [9.336, 11.623, 7.92], [5.294, 4.622, 0.632], [6.763, 7.201, 3.873], [0.962, 2.083, 9.256], [6.427, 11.096, 8.682], [4.969, 7.648, 6.212], [10.941, 2.077, 3.925], [9.508, 8.668, 5.6], [11.177, 8.532, 9.706], [2.537, 8.279, 7.713], [10.727, 10.521, 0.317], [1.037, 3.647, 6.895], [4.378, 2.666, 2.753], [4.427, 0.246, 1.381], [2.84, 5.677, 0.962], [1.196, 11.025, 2.889], [0.069, 9.989, 7.041], [0.897, 6.16, 9.265], [6.622, 9.355, 2.578], [3.986, 4.034, 5.913], [9.213, 6.555, 3.418], [1.536, 2.283, 1.844], [3.096, 4.303, 8.874], [10.677, 6.002, 7.098], [4.064, 8.778, 0.985], [1.547, 4.082, 10.993], [4.086, 11.008, 7.279], [3.561, 2.651, 11.479], [6.701, 3.259, 5.109], [2.028, 2.627, 4.64], [5.586, 4.127, 9.985], [8.073, 5.486, 5.888], [3.839, 7.38, 3.875], [8.688, 3.583, 3.434], [11.446, 8.904, 3.587], [9.972, 3.361, 6.157], [4.339, 10.101, 3.513], [1.092, 6.561, 3.212], [8.71, 9.537, 10.584], [10.018, 11.356, 5.122], [0.508, 7.923, 0.644], [6.124, 10.188, 11.665], [4.493, 1.431, 5.162], [6.596, 7.425, 0.441], [10.597, 4.408, 9.162], [5.492, 4.921, 3.58], [6.429, 8.263, 9.099], [4.053, 6.784, 10.379], [1.997, 0.138, 5.621], [9.319, 8.678, 1.438], [8.564, 3.394, 11.541], [2.138, 8.801, 5.25], [8.602, 6.216, 8.564], [8.722, 9.267, 7.903], [11.227, 2.091, 11.547], [3.92, 9.548, 9.974], [8.046, 3.518, 8.279]]}}, "structure_relaxed_by_dft": {"cubic_cell_side_angstrom": 11.518, "positions_angstrom": {"Bi": [[5.634, 3.961, 7.769], [8.895, 1.803, 4.529], [10.894, 10.899, 2.955], [2.769, 2.158, 6.57], [3.074, 6.742, 5.943], [8.363, 10.87, 0.716], [0.334, 3.555, 4.595], [4.687, 6.229, 2.002], [2.902, 0.583, 3.544], [9.217, 2.26, 9.509], [2.084, 7.928, 9.686], [9.696, 3.089, 1.397], [1.928, 8.461, 3.021], [5.886, 0.193, 6.636], [10.716, 7.042, 4.652], [5.165, 2.221, 0.667], [0.054, 11.239, 9.898], [7.107, 5.135, 11.078], [7.262, 7.518, 7.035], [0.773, 5.49, 1.291], [3.838, 11.43, 9.369]], "Hf": [[5.512, 8.577, 4.472], [7.524, 5.023, 3.91], [2.034, 10.03, 6.723], [10.151, 7.075, 8.857], [5.41, 8.305, 10.609], [0.947, 4.335, 8.624], [3.602, 4.715, 10.588], [7.8, 7.489, 2.157]], "Nb": [[1.252, 2.382, 11.241], [4.898, 3.174, 4.35], [10.539, 8.483, 0.12], [7.833, 10.195, 9.134], [9.689, 9.93, 6.415], [5.039, 10.031, 1.653], [9.15, 4.6, 7.204]], "O": [[8.804, 1.33, 2.136], [1.6, 0.491, 11.176], [1.807, 10.715, 8.703], [9.874, 6.864, 10.879], [8.245, 0.293, 10.299], [4.958, 1.984, 7.778], [7.574, 5.405, 1.794], [6.54, 9.597, 5.856], [8.71, 11.134, 7.649], [5.233, 4.504, 0.632], [6.773, 7.081, 3.892], [1.005, 2.353, 9.266], [6.177, 11.102, 8.774], [5.027, 7.452, 6.215], [10.998, 1.661, 3.974], [9.122, 8.334, 5.591], [11.347, 8.858, 9.809], [2.508, 8.154, 7.655], [10.714, 10.507, 0.396], [1.069, 3.731, 6.665], [4.414, 2.56, 2.604], [4.329, 0.187, 1.281], [2.853, 5.579, 0.986], [1.429, 10.714, 2.684], [11.472, 9.829, 6.844], [0.582, 6.358, 8.96], [6.597, 9.23, 2.627], [4.017, 3.953, 5.85], [9.19, 6.433, 3.352], [0.858, 3.116, 1.469], [3.019, 4.575, 8.634], [10.381, 6.085, 7.017], [4.108, 8.606, 0.982], [1.451, 4.397, 10.702], [3.955, 10.898, 7.237], [3.308, 2.682, 11.274], [6.711, 3.122, 4.791], [2.255, 2.618, 4.436], [5.452, 3.979, 9.856], [7.915, 5.386, 5.897], [3.902, 7.277, 3.864], [9.014, 3.705, 3.524], [11.333, 8.864, 3.689], [9.866, 3.276, 6.048], [4.342, 10.053, 3.538], [1.068, 6.262, 3.314], [8.724, 9.366, 10.627], [9.621, 11.017, 4.93], [0.587, 7.835, 0.846], [6.19, 10.097, 0.05], [4.536, 1.345, 5.087], [6.645, 7.377, 0.443], [10.344, 4.148, 8.815], [5.436, 4.874, 3.566], [6.634, 8.538, 9.039], [4.262, 6.668, 10.283], [1.965, 0.077, 5.487], [9.306, 8.692, 1.625], [8.218, 3.179, 11.202], [2.194, 8.651, 5.216], [8.347, 6.096, 8.56], [9.058, 8.727, 8.111], [10.769, 1.989, 11.204], [3.887, 9.434, 9.945], [7.804, 3.402, 8.062]]}}, "run_times": ["r²SCAN response to a field in our DFT code, 8 runs (100 to 101 atoms): 37 to 49 s each on one H100.", "r²SCAN+rVV10 relaxation in our DFT code, 4 runs (100 to 101 atoms): 85 to 472 s each on 8 vCPUs (AMD EPYC, Intel Xeon).", "r²SCAN+rVV10 force constants in our DFT code, along moves proposed by the learned potential PET-MAD-S 1.6, 4 runs (100 to 101 atoms): 167 to 619 s each on 8 vCPUs (AMD EPYC, Intel Xeon)."]}